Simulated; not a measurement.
{"formula": "Y3RhO6", "space_group": "R-3", "property": "dielectric response", "method": {"name": "r²SCAN perturbation theory, at 0 K", "program": "dft", "known_error": "In our tests against measurements, in r²SCAN, electronic permittivities under 5, in transition metals' compounds, were typically 10% off (4 crystals), and static ones under 20 were 4% off (85, mostly measured at room temperature)."}, "notes": ["The indices and the reflectance, at normal incidence, hold well below the gap and above the vibrations, and the polarisability is by Clausius and Mossotti's relation. A single permittivity is a mean over directions, and the single index and the reflectance follow from the mean electronic permittivity. The principal indices are listed lowest first, and the birefringence is their spread.", "Tensors have x along a and y in the plane of a and b, and a Born tensor is that of the atom at its site's listed position, with a row for each direction of the field. An element's sites are numbered in the structure's order.", "The listed frequencies are harmonic, at Γ and transverse, with each degenerate set given once. Stability away from Γ wasn't calculated.", "The remaining notes are on the crystal's structure and ground state.", "In our tests on compounds of Rh, Ir, Pd, Pt or Au with oxygen or a halogen, the gap in r²SCAN was typically 30 to 50% narrower than HSE06's, which may itself be too wide."], "values": {"static_permittivity": 12.2, "electronic_permittivity": 4.57, "ionic_permittivity": 7.66, "refractive_index": 2.14, "principal_refractive_indices": [2.092, 2.16, 2.16], "birefringence": 0.069, "reflectance_below_the_gap": 0.131, "electronic_polarisability_Å3_per_formula_unit": 17.7, "static_permittivity_tensor": [[12.5, 0, 0], [0, 12.5, 0], [0, 0, 11.7]], "electronic_permittivity_tensor": [[4.67, 0, 0], [0, 4.67, 0], [0, 0, 4.38]], "born_charges_e": [{"site": "Y", "mean": 3.85, "tensor": [[3.84, -0.04, -0.05], [-0.01, 3.99, -0.05], [-0.37, 0.15, 3.72]]}, {"site": "Rh1", "mean": 1.99, "tensor": [[1.9, 0.02, 0], [-0.02, 1.9, 0], [0, 0, 2.18]]}, {"site": "Rh2", "mean": 2.4, "tensor": [[2.93, 0.12, 0], [-0.12, 2.93, 0], [0, 0, 1.35]]}, {"site": "O1", "mean": -2.29, "tensor": [[-2.26, 0.26, -0.29], [0.23, -2.81, 0.5], [-0.32, 0.68, -1.8]]}, {"site": "O2", "mean": -2.29, "tensor": [[-1.87, 0.18, -0.16], [0.22, -2.51, 0.66], [0.03, 0.45, -2.51]]}], "infrared_active_frequencies_cm-1": [116, 123, 165, 165, 205, 224, 247, 259, 310, 347, 363, 366, 402, 412, 443, 454, 487, 492, 520, 568], "permittivity_that_each_adds": [0.03, 0.13, 0.22, 0.02, 0.65, 1.72, 0.34, 0.14, 0.03, 0.14, 0.76, 0.1, 1.22, 0.61, 0.06, 0.28, 0.68, 0.04, 0.34, 0.14], "other_optical_frequencies_cm-1": [132, 152, 171, 194, 239, 257, 280, 303, 356, 361, 376, 400, 414, 475, 543, 589, 594, 620], "highest_polar_longitudinal_frequency_cm-1": 644}, "structure": {"cell": {"a": 9.46, "c": 10.572}, "sites": [["Y", "18f", 0.0439, 0.2668, 0.1982], ["Rh", "3a", 0, 0, 0], ["Rh", "3b", 0, 0, 0.5], ["O", "18f", 0.0291, 0.1885, 0.885], ["O", "18f", 0.0296, 0.207, 0.4025]], "relaxed_in": "r²SCAN", "starting_structure": "a calculated one from the Alexandria database"}, "ground_state": {"method": "r²SCAN", "program": "dft", "energy_above_hull_meV_per_atom": 32, "magnetic_order": "none"}, "notes_on_the_results": {"notes": ["Of the 7.66 that the ions add to the mean permittivity, 1.72 comes from the vibration at 224 cm⁻¹ (kinetic energy 54% Rh, 36% Y and 11% O), 1.22 from that at 402 cm⁻¹ (82% O and 15% Rh) and 0.76 from that at 363 cm⁻¹ (88% O). The lowest vibration that adds 0.1 or more is at 123 cm⁻¹ (59% Y, 24% Rh and 17% O), and adds 0.13. The polar vibrations' mean frequency, weighted by what each adds and taken over inverse squares, is 276 cm⁻¹.", "The lowest optical vibration's kinetic energy is 78% Y and 16% O, and the highest one's 99% O.", "The structure's symmetry forbids piezoelectricity."]}, "run_times": {"this_property": ["r²SCAN DFPT Γ-point phonons, permittivity and Born charges with their ground state (20 atoms, 54 k-points, further k-points of its own for the field's response): 65 s on 16 vCPUs (Intel Xeon)."]}}